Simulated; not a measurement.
{"formula": "SrBe13", "space_group": "Fm-3c", "property": "plasma frequency and Fermi velocity", "method": {"name": "r²SCAN", "program": "The DFT code and BoltzTraP2 26.3.1", "known_error": "In our tests on 28 metals, its plasma frequencies missed the measured ones by 13% in the median and were mostly too high, most of all in the magnets Fe and FeSn, at 1.7 and 2.6 times the measured."}, "notes": ["BoltzTraP2 interpolated the bands from 73 irreducible k-points. The sums over the Fermi surface are at 300 K, without spin–orbit coupling. The plasma frequency is Drude's, unscreened. All electrons are taken to have one mean free path λ, which isn't calculated. Correlations that make electrons heavier are left out."], "values": {"plasma_frequency_eV": 2.9, "rms_fermi_velocity_1e5_m_per_s": 5.57, "resistivity_times_mean_free_path_1e-16_ohm_m2": 33.8}, "structure": {"cell": {"a": 10.411}, "sites": [["Sr", "8a", 0.25, 0.25, 0.25], ["Be", "8b", 0, 0, 0], ["Be", "96i", 0, 0.11, 0.1755]], "relaxed_in": "r²SCAN", "starting_structure": "a calculated one from the Materials Project"}, "ground_state": {"method": "r²SCAN", "program": "dft", "energy_above_hull_meV_per_atom": 0, "magnetic_order": "none"}, "notes_on_the_results": {"notes": ["On their own k-mesh, these sums have 0.10 states per eV and atom at the Fermi level."]}, "run_times": {"this_property": ["r²SCAN single point with band energies, 5 runs (28 atoms, 6×6×6 k-mesh): from 6 s (bands at 20 k-points) to 15 s (bands at 320 k-points) on 16 vCPUs (AMD EPYC), summing to 50 s.", "BoltzTraP2, band interpolation and Boltzmann transport, 3 runs (28 atoms): from 4 s (4 bands, 20 irreducible k-points) to 5 s (6 bands, 35 irreducible k-points) on 4 vCPUs (Intel Xeon), summing to 13 s.", "Together these used 14 vCPU-minutes."]}}